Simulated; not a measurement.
{"formula": "C6H6AgClN4O4", "space_group": "P-1", "property": "Seebeck coefficient against doping and temperature", "of": {"carriers": "holes"}, "method": {"name": "Boltzmann equation at a constant relaxation time, on r²SCAN's bands with spin–orbit coupling and without rVV10", "program": "The DFT code and BoltzTraP2 26.3.1", "known_error": "In our only tests with gaps over 1 eV in r²SCAN, on three oxides and TiCoSb, whose gaps reach 2.2 eV, it fell short of all 14 measured coefficients, typically by a third. Our checks add no k-points between the lines that a note describes, so a value can occasionally be off by several times what they show, above all where many bands cross near an edge, as in a supercell."}, "notes": ["Each mass is that of one parabolic band with as many holes and the same conductivity or Seebeck coefficient.", "While one sign of carrier conducts, the coefficient depends on how the relaxation time changes with energy, and not on its length. The second set of values has scattering in proportion to the density of states, which in doped crystals missed measurements by more, nearly always falling short, and sometimes had the wrong sign.", "The highest power factor is sought among the dopings of 10¹⁷ to 10²¹ per cm³ that give the coefficient the carriers' own sign, and leave the Fermi level within 0.5 eV of the gap.", "Doping only moves the Fermi level in the static crystal's bands, which is crude at 10²¹ per cm³. Phonon drag and polarons are left out, and whether the crystal can be so doped or so heated isn't calculated.", "The remaining notes are on the crystal's structure and ground state.", "r²SCAN+rVV10 puts Cu's and Ag's filled d levels too high, so such a compound's gap is typically 0.6 to 1.1 eV too narrow, and can close."], "caution": "Some of these results are doubtful; see the notes after them.", "values": {"net_doping_per_cm3": [1e+18, 1e+19, 1e+20, 1e+21], "seebeck_coefficient_microvolt_per_K": {"300 K": [710, 511, 314, 122], "600 K": [761, 562, 364, 163], "900 K": [782, 583, 385, 182]}, "seebeck_coefficient_with_scattering_by_density_of_states_microvolt_per_K": {"300 K": [674, 476, 281, 103], "600 K": [750, 551, 354, 161], "900 K": [787, 589, 390, 194]}, "seebeck_coefficient_by_axis_microvolt_per_K": {"best conducting": {"300 K": [701, 502, 305, 119], "600 K": [768, 570, 372, 178], "900 K": [795, 596, 398, 196]}, "second": {"300 K": [729, 530, 332, 128], "600 K": [751, 553, 353, 141], "900 K": [760, 562, 363, 156]}, "third": {"300 K": [657, 459, 263, 94], "600 K": [746, 548, 351, 165], "900 K": [793, 594, 396, 204]}}, "conductivity_over_relaxation_time_1e18_per_ohm_m_s": {"300 K": [0.0075, 0.075, 0.74, 6.7], "600 K": [0.0058, 0.058, 0.58, 5.2], "900 K": [0.0047, 0.047, 0.47, 4.3]}, "conductivity_over_relaxation_time_by_axis_1e18_per_ohm_m_s": {"best conducting": {"300 K": [0.013, 0.13, 1.3, 11], "600 K": [0.0098, 0.098, 0.97, 9.2], "900 K": [0.0083, 0.083, 0.83, 7.9]}, "second": {"300 K": [0.0085, 0.085, 0.85, 8.3], "600 K": [0.0071, 0.071, 0.7, 6.1], "900 K": [0.0053, 0.053, 0.52, 4.5]}, "third": {"300 K": [0.00093, 0.0092, 0.087, 0.55], "600 K": [0.00055, 0.0054, 0.053, 0.45], "900 K": [0.00044, 0.0044, 0.043, 0.39]}}, "fermi_level_below_the_valence_band_top_eV": {"300 K": [-0.15, -0.09, -0.03, 0.05], "600 K": [-0.36, -0.24, -0.12, 0.02], "900 K": [-0.58, -0.4, -0.22, -0.03]}, "conductivity_mass_in_electron_masses": {"300 K": [3.8, 3.8, 3.8, 4.2], "600 K": [4.8, 4.8, 4.9, 5.4], "900 K": [6.0, 6.0, 6.1, 6.6]}, "seebeck_mass_in_electron_masses": {"300 K": [5.3, 5.3, 5.3, 4.6], "600 K": [4.0, 4.0, 3.9, 3.5], "900 K": [3.1, 3.1, 3.1, 2.7]}, "highest_power_factor_over_relaxation_time_1e10_W_per_m_K2_s": {"300 K": 11, "600 K": 14, "900 K": 14}, "doping_at_that_power_factor_per_cm3": {"300 K": 5e+20, "600 K": 7e+20, "900 K": 9e+20}, "seebeck_coefficient_at_that_power_factor_microvolt_per_K": {"300 K": 175, "600 K": 190, "900 K": 196}, "gap_of_these_bands_eV": 3.8}, "structure": {"cell": {"a": 6.6, "b": 7.621, "c": 9.976, "alpha": 82.27, "beta": 74.84, "gamma": 78.73}, "sites": [["Ag", "2i", 0.2459, 0.045, 0.252], ["C", "2i", 0.2373, 0.1036, 0.5588], ["C", "2i", 0.2399, 0.9888, 0.948], ["C", "2i", 0.26, 0.8299, 0.6662], ["C", "2i", 0.2491, 1.0081, 0.688], ["C", "2i", 0.2602, 0.0774, 0.8133], ["C", "2i", 0.2971, 0.2468, 0.8269], ["O", "2i", 0.0801, 0.4186, 0.3008], ["O", "2i", 0.1873, 0.7018, 0.2226], ["O", "2i", 0.344, 0.5069, 0.3875], ["O", "2i", 0.424, 0.4347, 0.1541], ["N", "2i", 0.2426, 0.9917, 0.4657], ["N", "2i", 0.2564, 0.8262, 0.5329], ["N", "2i", 0.261, 0.0963, 0.0365], ["N", "2i", 0.2952, 0.2527, 0.9611], ["H", "2i", 0.2107, 0.8542, 0.9852], ["H", "2i", 0.2257, 0.2461, 0.529], ["H", "2i", 0.2659, 0.7166, 0.4818], ["H", "2i", 0.2755, 0.7084, 0.7343], ["H", "2i", 0.3338, 0.3492, 1.0066], ["H", "2i", 0.3244, 0.3601, 0.7513], ["Cl", "2i", 0.2565, 0.5162, 0.2663]], "relaxed_in": "r²SCAN+rVV10", "starting_structure": "a measured one from the Crystallography Open Database"}, "ground_state": {"method": "r²SCAN+rVV10", "program": "dft", "energy_above_hull_meV_per_atom": 611, "magnetic_order": "none"}, "notes_on_the_results": {"notes": ["The bands have a gap of 3.80 eV, against a gap of 3.81 eV without spin–orbit coupling.", "Within 0.3 eV of their top, the valence bands have maxima at the zone-boundary point k = (0, 0.5, 0) (one valley), at the zone-boundary point k = (0, 0.5, 0) (one valley, 0.03 eV lower) and at the zone-boundary point k = (0.5, 0.5, 0) (one valley, 0.29 eV lower). Here k is in the reciprocal axes of the conventional cell. Valleys with a barrier of under 15 meV between them count as one. Where two bands cross, the interpolation can make the crossing look like a valley.", "The sums count the calculated bands' states within 1.2 eV of the band edges, with BoltzTraP2's limit on the Fermi function's argument (fd._FD_XMAX) set to 60. For the second set, our script finds the mean squared velocity at each energy in bins of 0.005 meV, on up to eight randomly shifted k-meshes.", "BoltzTraP2 interpolated the bands from 724 k-points that symmetry leaves distinct, and misses further points near the edges by about 1 meV. The crystal's lattice planes lie up to 9.6 Å apart, so each k-point near a band edge was put on a line of 12 across the zone, at right angles to those planes. As a check, the sums were repeated with lines of half as many, and with a Fourier series that is smoother from one line to the next, each time with other random shifts. That changes the given tables of Seebeck coefficients and conductivities by 2% or less, with a coefficient's size taken as at least 86 μV/K and at most 500.", "The values without an axis are for grains of all orientations side by side. In so low a symmetry the axes are the conductivity's principal ones, which are found anew at each doping and temperature. It can conduct under 5% as well along the third as it does at best, so the coefficient there is of little use.", "The remaining notes are on the crystal's structure and ground state.", "Its volume ends 7% smaller than in the measured structure from which it began. The calculation leaves out thermal and zero-point expansion."]}, "run_times": {"this_property": ["r²SCAN single point, 2 runs (44 atoms): 9 s (18 k-points) and 18 s (90 k-points) on 16 vCPUs (AMD EPYC).", "r²SCAN single point with band energies, 3 runs (44 atoms, 18 k-points): from 9 s (bands at 15 k-points) to 24 s (bands at 114 k-points) on 16 vCPUs (AMD EPYC), summing to 50 s.", "r²SCAN+SOC single point with band energies, 3 runs (44 atoms, 18 k-points): from 56 s (bands at 46 k-points) to 73 s (bands at 150 k-points) on 16 vCPUs, summing to 3.3 min.", "r²SCAN+SOC single point with band energies, 3 runs (44 atoms, 18 k-points): from 2.1 min (bands at 141 k-points) to 6.6 min (bands at 142 k-points) on 16 vCPUs (Intel Xeon), summing to 11 min.", "BoltzTraP2, band interpolation and Boltzmann transport, 3 runs (44 atoms, 13 bands): from 9 s to 12 s (both of those: 724 irreducible k-points) on 4 vCPUs (AMD EPYC), summing to 31 s.", "BoltzTraP2, band interpolation and search for valleys (44 atoms, 13 bands, 306 irreducible k-points): 2 s on 4 vCPUs (AMD EPYC).", "Together these used 4.1 vCPU-hours."]}}